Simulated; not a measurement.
{"formula": "KPtGe2", "space_group": "Cmcm", "property": "electric field gradients and quadrupole couplings", "method": {"name": "r²SCAN", "program": "dft", "known_error": "These runs use's own PAW data, which differ from the ground state's."}, "notes": ["The gradients are for atoms at rest. Vzz is the tensor's principal value of largest size. A coupling is the size of eQVzz/h, for the isotope's tabulated quadrupole moment Q (Stone, IAEA, INDC(NDS)-0833, 2021).", "Spin–orbit coupling is left out, which can move the gradients at and beside Pt. In our tests it moved some heavy elements' by next to nothing, and Bi's in Bi₂Se₃ by over half.", "We haven't compared a gradient at Pt with measurement, so the known error doesn't cover it."], "caution": "Some of these results are doubtful; see the notes after them.", "values": {"sites": {"K": {"Vzz_1e21_V_per_m2": -1.87, "asymmetry": 0.74, "isotope": "39K", "quadrupole_coupling_size_MHz": 2.72, "highest_NQR_line_MHz": 1.48}, "Pt": {"Vzz_1e21_V_per_m2": 20.4, "asymmetry": 0.09, "Vzz_axis": "along b"}, "Ge": {"Vzz_1e21_V_per_m2": -3.07, "asymmetry": 0.93, "isotope": "73Ge", "quadrupole_coupling_size_MHz": 14.6, "highest_NQR_line_MHz": 2.25}}}, "structure": {"cell": {"a": 4.073, "b": 12.62, "c": 7.268}, "sites": [["K", "4c", 0, 0.045, 0.25], ["Pt", "4c", 0, 0.7766, 0.25], ["Ge", "8f", 0, 0.3256, 0.0522]], "relaxed_in": "r²SCAN", "starting_structure": "a calculated one from the Alexandria database"}, "ground_state": {"method": "r²SCAN", "program": "dft", "energy_above_hull_meV_per_atom": 16, "magnetic_order": "none"}, "notes_on_the_results": {"notes": ["By Löwdin's projections in the DFT code, Pt's d orbitals hold 9.00 electrons, and dxy + dx²−y² − (dxz + dyz)/2 − dz² is −0.22, with z along the axis of Vzz. These counts move charge from anions to cations, so they compare only between sites with like neighbours, and to about 0.03 electron. A positive imbalance makes Vzz more positive, but uneven p orbitals, which aren't counted, often outweigh it.", "The gradient at Pt is what is left of large parts that cancel.", "At K and Ge, a coarser mesh of k-points may change the gradient by up to a quarter, or by 0.04 × 10²¹ V/m² where it is small.", "Where the asymmetry is near 1, Vzz's sign and axis say little."]}, "run_times": {"this_property": ["r²SCAN single point with electric field gradients (8 atoms, 2,240 k-points): 44 s on 4 vCPUs (Intel Xeon).", "r²SCAN single point with electric field gradients on a coarser k-mesh as a check (8 atoms, 1,120 k-points): 31 s on 4 vCPUs (Intel Xeon).", "r²SCAN single point (8 atoms, 480 k-points): 49 s on 4 vCPUs (Intel Xeon).", "Together these used 8.3 vCPU-minutes."]}}